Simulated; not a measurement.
{"material": "amorphous Ta₅₈Ti₂₄Si₁₈ oxide", "family": "optical oxide films and glasses", "design": {"base": "Ta", "second": "Si", "second_percent": 18, "third": "Ti", "third_percent": 24, "fourth": null, "fourth_percent": 0}, "nominal_atomic_percent": {"O": 69.6, "Si": 5.47, "Ta": 17.63, "Ti": 7.29}, "method": "The learned potential PET-MAD-S 1.6 cooled 6 melts of about 102 atoms (starting temperature 4100 to 4400 K) at 90 to 97 K/ps, with its pressure corrected to DFT's, to 45% of their starting temperature, and then to 300 K in a few ps. r²SCAN+rVV10 then relaxed each glass's atoms and volume at 0 K. Springs kept the hot anions from pairing. So fast a quench leaves more disorder than a real glass has, and the composition may really crystallise or unmix. VASP then calculated the cells in r²SCAN+rVV10 at one k-point, without spin. A cell counts as relaxed if no force is over 0.15 eV/Å. A learned potential proposes how the ions follow a strain or a field, and directions in which it slides are pinned. That can leave one cell's modulus a fifth too high. The moduli are Voigt's averages, an upper bound. Neighbours are counted within 1.32 times the cation's usual distance to its three nearest anions, and their means are over the cations. The mean bond length averages each kind of bond's median. The formation energy is from the elements' crystals and molecules, whose runs had their own cutoff and k-meshes, with no correction. The electrons' responses are plain r²SCAN's. The spectrum is of independent electrons on a finer mesh, with the empty bands raised by HSE06's shift. Tauc's line is fitted where α is 30,000 to 200,000 per cm, and no gap is given where it ends well below the cells' lowest transitions. The index is at 633 nm, from ε∞ in a finite field, with that spectrum's dispersion.", "check_against_measurements": {"summary": "Against measurements on dense films and bulk glasses of oxides and oxynitrides, this method's mean error, and its root-mean-square error in a change, were: density 1% low and 5% (45 cases); Young's modulus 18% low and 21% (29 cases); index 1% high and 3% (34 cases); dielectric constant κ 3% low and 37% (76 cases); Tauc gap 13% low and 23% (31 cases, and 1 with no value). Over amorphous materials of all sorts, they were 1% high and 2% for 50 bond lengths, and 1% high and 13% for 53 coordination numbers. No formation energy or thermal conductivity was compared.", "properties": {"density": {"bar": "met", "least_change_taken_as_resolved": "12%"}, "Young's modulus": {"bar": "missed, with an error in a change of 21% (23% among films), against a bar of 11% and 64% for predicting no change", "least_change_taken_as_resolved": "26%"}, "refractive index": {"bar": "missed, with an error in a change of 4.1% among films, against a bar of 3.5% and 19% for predicting no change", "least_change_taken_as_resolved": "7%"}, "dielectric constant κ": {"bar": "missed, with an error in a change of 37% (45% among films), against a bar of 15% and 90% for predicting no change", "least_change_taken_as_resolved": "57%"}, "Tauc gap": {"bar": "missed, with an error in a change of 23%, against a bar of 9% and 39% for predicting no change", "least_change_taken_as_resolved": "26%"}, "mean bond length": {"bar": "missed, with an error in a change of 2.7% among films, against a bar of 2% and 22% for predicting no change", "least_change_taken_as_resolved": "4%"}, "mean coordination number": {"bar": "missed, with an error in a change of 13% (15% among films), against a bar of 10% and 69% for predicting no change", "least_change_taken_as_resolved": "17%"}}}, "density_g_per_cm3": {"mean": 5.964, "standard_error": 0.081, "cells": 6}, "youngs_modulus_gpa": {"mean": 84.9, "standard_error": 4.514, "cells": 5}, "refractive_index": {"mean": 2.072, "standard_error": 0.01, "cells": 4}, "static_dielectric_constant": {"mean": 17.011, "standard_error": 0.361, "cells": 4}, "tauc_gap_ev": {"mean": 4.388, "standard_error": 0.055, "cells": 4}, "mean_coordination": {"mean": 5.22, "standard_error": 0.037, "cells": 6}, "mean_bond_length_angstrom": {"mean": 1.895, "standard_error": 0.006, "cells": 6}, "formation_energy_ev_per_atom": {"mean": -3.059, "standard_error": 0.002, "cells": 6}, "reuss_lower_bound_on_youngs_modulus_gpa": 73.933, "neighbours": {"O": {"Si": {"number": 0.315, "median_distance_angstrom": 1.627}, "Ta": {"number": 1.418, "median_distance_angstrom": 1.952}, "Ti": {"number": 0.547, "median_distance_angstrom": 1.9}}, "Si": {"O": {"number": 4.061, "median_distance_angstrom": 1.627}}, "Ta": {"O": {"number": 5.593, "median_distance_angstrom": 1.952}}, "Ti": {"O": {"number": 5.178, "median_distance_angstrom": 1.9}}}, "spectrum": {"note": "Near and below the gap it includes the defect states that so fast a quench leaves.", "photon_energy_ev": [3.4, 3.9, 4.4, 4.9, 5.4, 5.9, 6.4, 6.9, 7.4], "epsilon_2": [0.0, 0.0, 0.029, 0.529, 1.808, 3.736, 4.821, 5.031, 4.908]}, "notes_on_the_results": {"remarks": ["Cell 4 gave no elastic constants. They came out unstable, which this method's noise can cause.", "HSE06's highest filled and lowest empty levels at Γ, which may be a defect's, lie 4.25, 4.55, 4.36, 4.57 eV apart in the cells. It puts the six levels on each side of the gap 1.19 eV further apart, on average, than r²SCAN does.", "Tauc's line is fitted to the cells' mean r²SCAN spectrum of independent electrons, raised by that much, where α is 30,000 to 200,000 cm⁻¹. α first reaches 10,000 cm⁻¹ at 4.60 eV and 100,000 cm⁻¹ at 5.15 eV.", "The cells' own indices are 2.083, 2.040, 2.078, 2.084, and those cells' mean density is 6.054 g/cm³."]}, "run_times": ["melt and quench on the learned potential PET-MAD-S 1.6 (with VASP's single points, to correct its pressure), 6 runs (102 atoms): 8,536 to 13,306 s each on 4 vCPUs (AMD EPYC).", "r²SCAN+rVV10 relaxation in VASP, 6 runs (102 atoms): 711 to 3,764 s each on 16 vCPUs (AMD EPYC, Intel Xeon).", "r²SCAN response to a field in VASP, 4 runs (102 atoms): 1,377 to 5,013 s each on 16 vCPUs (AMD EPYC, Intel Xeon).", "r²SCAN response to a field in VASP (again, by damped steps, as the Born charges had missed their sum rule), 2 runs (102 atoms): 2,570 to 6,568 s each on 16 vCPUs (AMD EPYC, Intel Xeon).", "r²SCAN+rVV10 force constants in VASP, 4 runs (102 atoms): 1,133 to 1,552 s each on 16 vCPUs (AMD EPYC).", "r²SCAN+rVV10 elastic constants in VASP, 5 runs (102 atoms): 1,120 to 2,089 s each on 16 vCPUs (AMD EPYC, Intel Xeon).", "HSE06 levels in VASP, 4 runs (102 atoms): 222 to 455 s each on 16 vCPUs (AMD EPYC, Intel Xeon).", "r²SCAN optical spectrum in VASP, 4 runs (102 atoms): 558 to 1,850 s each on 16 vCPUs (AMD EPYC, Intel Xeon).", "r²SCAN+rVV10 elastic constants in VASP, with no result: 1,523 s on 16 vCPUs (AMD EPYC)."]}